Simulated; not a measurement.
{"formula": "CaAg3In2", "space_group": "Cmcm", "property": "orbital make-up of the electronic states", "method": {"name": "r²SCAN, with Löwdin's projections of the states", "program": "our DFT code", "known_error": "In our tests on 61 crystals, our DFT code and VASP agreed within 0.05 eV on a centre and 1 point on a share nine times in ten, but another choice of orbitals often changes a share by 10 to 60% of itself, and typically moves a centre by 0.1 eV, or by 0.3 for an early metal's d and 0.7 for a metal's p."}, "notes": ["Our DFT code projects the states on free atoms' orbitals, made orthogonal by Löwdin's method, and our own script averages over energy, so counts and shares are approximate.", "A shell's centre is the mean energy of the middle 80% of its filled states, over all its element's atoms, and its marks are the means around their 10% and 90% points. Its count includes its share of the bonds, so a formally empty shell has one too.", "Energies are from the Fermi level, and states are counted down to −12 eV, or −17 for In 5s and In 5p. A shell may have gaps between its marks, so its centre is a mean and needn't be a level. Weight in a distant band can pull a mark far out, and the centre too.", "Densities of states are of both spins, and are converged to about 5%, except beside narrow peaks and in dips. Those at the Fermi level are averaged over about 0.1 eV, so beside a steep edge they take in its tail.", "The rest of the states lies in shells that aren't named, such as most elements' outer s, or in no orbital, as between the atoms. Most metals' empty p shells aren't projected on, so their neighbours' counts and shares take in part of that weight.", "The empty d shell of Ca is projected on for the shares, and not for the counts.", "The d shell of Ca is wide enough to take in part of the neighbours' states, so its weight at the Fermi level can be too high.", "These states are calculated without spin–orbit coupling, which would split In 5p."], "caution": "The crystal's structure or ground state is in some doubt; see the notes after the results.", "structure": {"cell": {"a": 10.74, "b": 8.484, "c": 6.064}, "sites": [["Ca", "4c", 0, 0.1519, 0.25], ["Ag", "4c", 0, 0.5179, 0.25], ["Ag", "8g", 0.1344, 0.793, 0.25], ["In", "8e", 0.2772, 0, 0]], "relaxed_in": "r²SCAN", "starting_structure": "a guess, made by putting other elements into a known structure and scaling its cell"}, "values": {"filled_shells": {"Ag 4d": {"electrons_per_atom": 9.8, "centre_eV": -5.11, "lower_mark_eV": -6.0, "upper_mark_eV": -4.2}, "In 5s": {"electrons_per_atom": 1.3, "centre_eV": -5.74, "lower_mark_eV": -8.3, "upper_mark_eV": -1.3}, "In 5p": {"electrons_per_atom": 2.6, "centre_eV": -2.8, "lower_mark_eV": -6.4, "upper_mark_eV": -0.4}}, "states_at_the_fermi_level_per_eV_per_atom": 0.46, "mean_states_per_eV_per_atom_in_ranges_from_the_fermi_level": {"−1.5 to 0 eV": 0.37, "−0.3 to 0 eV": 0.41, "0 to 0.3 eV": 0.44, "0 to 1.5 eV": 0.34}, "shares_at_the_fermi_level_percent": {"In 5p": 47, "Ca 3d": 20, "Ag 4d": 7, "In 5s": 5, "the rest": 21}, "states_at_the_fermi_level_per_eV_per_atom_of_its_element": {"Ca 3d": 0.55, "Ag 4d": 0.06, "In 5s": 0.075, "In 5p": 0.66}}, "ground_state": {"method": "r²SCAN", "program": "our DFT code", "energy_above_hull_meV_per_atom": 111, "magnetic_order": "none"}, "notes_on_the_results": {"notes": ["Within 1.5 eV of the Fermi level the density of states, per eV and atom and averaged over about 0.1 eV, is highest (0.46) at the Fermi level. Within 1.5 eV of the Fermi level it is lowest (0.28) at +1.30 eV.", "The remaining notes are on the crystal's structure and ground state.", "The crystal's relaxation moved far from the starting structure.", "Another structure of this formula, one from Alexandria in space group C2/m, lies 77 meV per atom below the crystal."]}, "run_times": {"this_property": ["Our DFT code, r²SCAN single point with density of states, 2 runs (12 atoms, 6×6×6 k-mesh, 1,100-point k-mesh for the density of states): 37 to 62 s each on 16 vCPUs (Intel Xeon).", "Of these, the runs added for the analysis of the shells (methods run: r²SCAN) used 17 vCPU-minutes.", "Of these, the runs added for the analysis of the Fermi level (methods run: r²SCAN) used 9.9 vCPU-minutes.", "A calculation may also rest on runs that weren't added for it."]}}